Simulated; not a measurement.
{"formula": "Sr2CaMoO6", "space_group": "Fm-3m", "property": "relaxed structure and formation energy", "method": {"name": "r²SCAN", "program": "dft", "known_error": "On oxides and halides in our tests, it missed measured formation enthalpies by 0.07 eV per atom and volumes by 1% on average. Its competing phases and elements may have used any of our builds. Put on one zero, their energies agreed within 0.13 meV per atom in nine of ten, but about one magnetic run in fifty ended in another state."}, "notes": ["The hull is built from a list of measured and predicted phases of these elements, in the same method. Most of those were relaxed by a learned potential and then loosely by DFT, which in a few left the potential's cell as it was.", "In our tests the cohesive energies of 22 transition metals missed by 0.4 eV per atom on average, and a compound carries its elements' errors in proportion.", "The formation energy is relative to fcc Sr (ferromagnetic in r²SCAN, unlike the real metal; the moments lower that metal by about 8 meV per Sr atom), fcc Ca, bcc Mo and O₂ molecules.", "A real form can lie above another if it is made at high pressure or temperature. DFT can also misrank two forms, as r²SCAN puts rutile above anatase, and hcp Co above bcc.", "The gap in r²SCAN is typically 20 to 30% too narrow, by our tests."], "caution": "Some of these results are doubtful; see the notes after them.", "structure": {"cell": {"a": 8.247}, "sites": [["Sr", "8c", 0.25, 0.25, 0.25], ["Ca", "4a", 0, 0, 0], ["Mo", "4b", 0.5, 0.5, 0.5], ["O", "24e", 0.2689, 0, 0]], "relaxed_in": "r²SCAN", "before_relaxation": {"source": "a calculated one from the Materials Project", "space_group": "Fm-3m", "cell": {"a": 8.354}, "sites": [["Sr", "8c", 0.25, 0.25, 0.25], ["Ca", "4a", 0, 0, 0], ["Mo", "4b", 0.5, 0.5, 0.5], ["O", "24e", 0.268, 0, 0]]}}, "values": {"formation_energy_eV_per_atom": -2.865, "energy_above_hull_meV_per_atom": 68, "cohesive_energy_eV_per_atom": 5.7, "band_gap_eV": 2.46, "gap_is_direct": false, "least_direct_gap_eV": 2.52, "density_g_per_cm3": 4.82, "volume_Å3_per_atom": 14.02, "magnetic_order": "none", "dimensions_of_bonding": 3, "is_polar": false, "nearest_neighbours_Å": {"Mo–O": 1.91, "Ca–O": 2.22, "Sr–O": 2.92}, "neighbours": {"Sr": "12 O at 2.92 Å [SrO₁₂ cuboctahedron]", "Ca": "6 O at 2.22 Å [CaO₆ octahedron]", "Mo": "6 O at 1.91 Å [MoO₆ octahedron]", "O": "1 Mo at 1.91 Å, 1 Ca at 2.22 Å and 4 Sr at 2.92 Å"}, "shortest_distances_of_other_pairs_Å": {"Sr–Ca": 3.57, "Sr–Mo": 3.57}, "lowest_mixture_of_other_formulas": [{"formula": "Sr3MoO6", "space_group": "P1", "share_of_atoms": 0.5, "formation_energy_eV_per_atom": -2.873, "structure_is_by_analogy": true}, {"formula": "SrMoO4", "space_group": "I4_1/a", "share_of_atoms": 0.3, "formation_energy_eV_per_atom": -2.772, "structure_is_from": "the Materials Project"}, {"formula": "CaO", "space_group": "Fm-3m", "share_of_atoms": 0.2, "formation_energy_eV_per_atom": -3.219, "structure_is_from": "the Materials Project"}], "energy_above_that_mixture_meV_per_atom": 47}, "measured": ["Measured on Sr2CaMoO6 (P21/c): band gap 2.7 eV (powder, diffuse reflectance).", "Measured on Sr2CaMoO6 (P21/c): optical gap 2.7 eV (at room temperature, from the onset of optical absorption).", "Measured on Sr2CaMoO6 (P21/c): volume 13.79 Å³/atom (diffraction)."], "notes_on_the_results": {"notes": ["A learned potential took the relaxation's first steps, and DFT finished it. Its relaxation looked for no distortion of lower symmetry, except any that an order of spins or orbitals brings. A separate calculation of its harmonic phonons, in the same method, gave an imaginary mode. That may mean that the crystal would distort at 0 K. These values are for the structure as given.", "Through its 12 O, Sr shares faces with 6 Sr, 4 Ca and 4 Mo, and corners with 12 Sr. Through its 6 O, Ca shares faces with 8 Sr, and corners with 6 Mo. Through its 6 O, Mo shares faces with 8 Sr, and corners with 6 Ca.", "The crystal lies 68 meV per atom above another structure of this formula, a measured one (COD 1536764) in space group P2_1/c. That structure has a formation energy of −2.933 eV per atom and 13.8 Å³ per atom, and is listed with 20 atoms in its primitive cell. On its own mesh of k-points, that structure's gap is 2.8 eV in r²SCAN.", "The relaxed crystal is itself among the listed phases, one from the Materials Project, and the Materials Project or the COD lists a sample in its space group.", "No moments survive from a start with parallel spins.", "The band gap is indirect, from Γ to X. The least direct gap lies at X."]}, "run_times": {"relaxation_and_ground_state": ["The learned potential PET-MAD, first guess at the structure, which DFT may not use (10 atoms): 13 s on 4 vCPUs (AMD EPYC).", "r²SCAN single point, 2 runs (10 atoms): 7 s (4×4×4 k-mesh, spin-polarised) and 8 s (7×7×7 k-mesh) on 4 vCPUs (AMD EPYC).", "r²SCAN relaxation (10 atoms, 4×4×4 k-mesh, 4 steps): 6 s on 4 vCPUs (AMD EPYC).", "r²SCAN single point with band energies, 3 runs (10 atoms, 4×4×4 k-mesh): from 6 s (bands at 6 k-points) to 8 s (bands at 12 k-points) on 4 vCPUs (AMD EPYC), summing to 22 s.", "Together these used 3.7 vCPU-minutes."]}}